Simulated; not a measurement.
{"material": "SiH on WSi₂N₄", "family": "stacked monolayers of unlike semiconductors", "design": {"first": "WSi2N4", "second": "SiH"}, "what": "The band offsets of one monolayer on another. The barrier for an electron is the second sheet's conduction edge less the first's, and for a hole the first's valence edge less the second's. Where a sheet's two faces are of different elements, the one named last faces the other sheet. A polar sheet's free structure may be given either way up. No sheet's stability was tested. Structures are Cartesian, in Å.", "method": "Each free sheet is relaxed in r²SCAN+rVV10 within its structure type, after a rough relaxation in PBEsol. Its band edges against the vacuum are HSE06's, with r²SCAN's shift by spin–orbit coupling. A slightly strained common cell, relaxed in r²SCAN+rVV10, adds the dipole that joining makes. It stands for a twisted or incommensurate stack, on which the spacing and binding depend. The sheets' mixing of states and screening of each other are left out, as are excitons, and an alloy is one ordered cell. All is in VASP, without spin polarisation.", "check_against_measurements": {"summary": "No barrier for electrons was scored against a measurement in this family. Five between dichalcogenides of Mo, W or Pt were missed by 0.07 eV on average (Baranowski 2017, Li 2021, Catanzaro 2023, Zhao 2024, Zhang 2025). The one that was found for another sheet, from MoS₂ into BN, is converted from two measurements for holes that disagree (Xing 2020, Huberich 2026), and the calculation is 1.3 eV under their mean. The barrier for holes failed its check, mostly through doubtful measurements that it missed by up to 2.8 eV, as from WSe₂ into SnS₂ (Zribi 2019). It was 0.4 to 0.5 eV too small into BN from three dichalcogenides (Ulstrup 2019, Sushko 2020, Magorrian 2022), and 0.4 too large from MoSe₂ into PbI₂ (Xiao 2020). From WS₂ into GaS it is 0.97 eV, against 0.58 for stoichiometric GaS and 0.92 for a sulphur-poor film (Lu 2021). The least change below is a guess from those misses. No binding energy was checked.", "properties": {"barrier for electrons": {"bar": "unchecked", "least_change_taken_as_resolved": "0.6 eV"}}, "failed": {"barrier for holes": "an error in a change of 1.12 eV, against a bar of 0.35 and 1.07 for predicting no change, mostly through three doubtful measurements among nine"}}, "caution": "Some of these results are doubtful; see the notes after them.", "first": {"name": "WSi2N4", "formula": "WSi2N4", "structure_type": "seven planes, like MoSi₂N₄", "edges_against_the_facing_vacuum_eV": {"r2SCAN": {"valence": -5.199, "conduction": -2.913}, "HSE06": {"valence": -5.583, "conduction": -2.824}, "HSE06_with_spin_orbit_shift": {"valence": -5.598, "conduction": -2.868}}, "edges_in_this_cell's_zone": ["Γ", "K"], "gap_eV": 2.73, "least_direct_gap_eV": 2.76, "vacuum_rise_from_far_to_facing_side_eV": 0.0, "before_relaxing": {"symbols": ["N", "Si", "N", "W", "N", "Si", "N"], "cell": [[2.9484, 0.0, 0.0], [-1.4742, 2.553389, 0.0], [0.0, 0.0, 21.318539]], "positions": [[1.4742, 0.85113, 7.0], [0.0, 1.70226, 7.643982], [0.0, 1.70226, 9.463982], [0.0, 0.0, 10.659269], [0.0, 1.70226, 11.854557], [0.0, 1.70226, 13.674557], [1.4742, 0.85113, 14.318539]]}, "relaxed": {"symbols": ["N", "Si", "N", "W", "N", "Si", "N"], "cell": [[2.895136, 0.0, 0.0], [-1.447568, 2.507261, 0.0], [0.0, 0.0, 20.969224]], "positions": [[1.447568, 0.835754, 7.0], [0.0, 1.671507, 7.492922], [0.0, 1.671507, 9.227917], [0.0, -0.0, 10.484612], [0.0, 1.671507, 11.741307], [0.0, 1.671507, 13.476302], [1.447568, 0.835754, 13.969224]]}}, "second": {"name": "SiH", "formula": "SiH", "structure_type": "a honeycomb capped on both sides", "edges_against_the_facing_vacuum_eV": {"r2SCAN": {"valence": -5.288, "conduction": -2.831}, "HSE06": {"valence": -5.566, "conduction": -2.642}, "HSE06_with_spin_orbit_shift": {"valence": -5.55, "conduction": -2.643}}, "edges_in_this_cell's_zone": ["Γ", "M"], "gap_eV": 2.907, "least_direct_gap_eV": 3.195, "vacuum_rise_from_far_to_facing_side_eV": -0.0, "before_relaxing": {"symbols": ["H", "Si", "Si", "H"], "cell": [[3.7074, 0.0, 0.0], [-1.8537, 3.210703, 0.0], [0.0, 0.0, 17.428893]], "positions": [[0.0, 0.0, 7.0], [0.0, 0.0, 8.42], [-0.0, 2.140468, 9.008893], [-0.0, 2.140468, 10.428893]]}, "relaxed": {"symbols": ["H", "Si", "Si", "H"], "cell": [[3.856507, 0.0, 0.0], [-1.928253, 3.339833, 0.0], [0.0, 0.0, 17.708693]], "positions": [[0.0, 0.0, 7.0], [0.0, 0.0, 8.491607], [0.0, 2.226555, 9.217086], [0.0, 2.226555, 10.708693]]}}, "alignment": "type II, with electrons in WSi₂N₄ and holes in SiH, 2.63 eV apart", "barriers_from_first_into_second_eV": {"electron": 0.276, "hole": -0.099}, "stack": {"principal_strains": [[0.0035, 0.0035], [-0.0034, -0.0034]], "spacing_A": 2.637, "rigid_binding_meV_per_A2": 11.13, "rise_of_second_sheet_by_the_dipole_eV": 0.051, "before_relaxing": {"symbols": ["N", "Si", "N", "W", "N", "Si", "N", "N", "Si", "N", "W", "N", "Si", "N", "N", "Si", "N", "W", "N", "Si", "N", "N", "Si", "N", "W", "N", "Si", "N", "N", "Si", "N", "W", "N", "Si", "N", "N", "Si", "N", "W", "N", "Si", "N", "N", "Si", "N", "W", "N", "Si", "N", "H", "Si", "Si", "H", "H", "Si", "Si", "H", "H", "Si", "Si", "H", "H", "Si", "Si", "H"], "cell": [[7.686457, 0.0, 0.0], [3.843228, 6.656668, 0.0], [0.0, 0.0, 27.251917]], "positions": [[8.235489, 6.0227, 7.0], [7.686457, 4.437779, 7.492922], [7.686457, 4.437779, 9.227917], [9.333555, 4.754763, 10.484612], [7.686457, 4.437779, 11.741307], [7.686457, 4.437779, 13.476302], [8.235489, 6.0227, 13.969224], [6.039359, 4.120794, 7.0], [5.490327, 2.535874, 7.492922], [5.490327, 2.535874, 9.227917], [7.137424, 2.852858, 10.484612], [5.490327, 2.535874, 11.741307], [5.490327, 2.535874, 13.476302], [6.039359, 4.120794, 13.969224], [3.843228, 2.218889, 7.0], [3.294196, 0.633968, 7.492922], [3.294196, 0.633968, 9.227917], [4.941294, 0.950953, 10.484612], [3.294196, 0.633968, 11.741307], [3.294196, 0.633968, 13.476302], [3.843228, 2.218889, 13.969224], [1.647098, 0.316984, 7.0], [4.941294, 5.388731, 7.492922], [4.941294, 5.388731, 9.227917], [6.588392, 5.705715, 10.484612], [4.941294, 5.388731, 11.741307], [4.941294, 5.388731, 13.476302], [1.647098, 0.316984, 13.969224], [3.294195, 5.071747, 7.0], [2.745163, 3.486826, 7.492922], [2.745163, 3.486826, 9.227917], [4.392261, 3.80381, 10.484612], [2.745163, 3.486826, 11.741307], [2.745163, 3.486826, 13.476302], [3.294195, 5.071747, 13.969224], [8.784522, 3.169842, 7.0], [8.23549, 1.584921, 7.492922], [8.23549, 1.584921, 9.227917], [2.196131, 1.901905, 10.484612], [8.23549, 1.584921, 11.741307], [8.23549, 1.584921, 13.476302], [8.784522, 3.169842, 13.969224], [6.588391, 1.267937, 7.0], [9.882588, 6.339684, 7.492922], [9.882588, 6.339684, 9.227917], [0.0, 0.0, 10.484612], [9.882588, 6.339684, 11.741307], [9.882588, 6.339684, 13.476302], [6.588391, 1.267937, 13.969224], [2.231614, 3.498334, 20.251917], [2.231614, 3.498334, 18.76031], [4.153228, 2.38889, 18.034831], [4.153228, 2.38889, 16.543224], [6.074843, 3.498334, 20.251917], [6.074843, 3.498334, 18.76031], [7.996457, 2.38889, 18.034831], [7.996457, 2.38889, 16.543224], [0.31, 0.17, 20.251917], [0.31, 0.17, 18.76031], [6.074842, 5.717224, 18.034831], [6.074842, 5.717224, 16.543224], [4.153229, 0.17, 20.251917], [4.153229, 0.17, 18.76031], [9.918071, 5.717224, 18.034831], [9.918071, 5.717224, 16.543224]]}, "relaxed": {"symbols": ["N", "Si", "N", "W", "N", "Si", "N", "N", "Si", "N", "W", "N", "Si", "N", "N", "Si", "N", "W", "N", "Si", "N", "N", "Si", "N", "W", "N", "Si", "N", "N", "Si", "N", "W", "N", "Si", "N", "N", "Si", "N", "W", "N", "Si", "N", "N", "Si", "N", "W", "N", "Si", "N", "H", "Si", "Si", "H", "H", "Si", "Si", "H", "H", "Si", "Si", "H", "H", "Si", "Si", "H"], "cell": [[7.686457, 0.0, 0.0], [3.843228, 6.656668, 0.0], [0.0, 0.0, 27.307065]], "positions": [[8.235799, 6.022407, 7.000997], [7.686239, 4.437712, 7.489136], [7.686335, 4.437714, 9.224624], [9.333528, 4.754938, 10.478842], [7.686188, 4.438057, 11.73351], [7.686395, 4.438079, 13.469413], [8.234478, 6.022946, 13.959501], [6.039095, 4.121345, 7.000999], [5.489937, 2.536328, 7.489441], [5.490094, 2.536178, 9.224929], [7.137326, 2.852738, 10.478933], [5.491109, 2.535682, 11.733225], [5.490793, 2.535875, 13.468794], [6.039584, 4.119668, 13.959346], [3.842855, 2.218858, 7.000311], [3.294561, 0.633817, 7.489416], [3.294476, 0.63382, 9.22482], [4.941526, 0.950745, 10.479241], [3.293571, 0.633044, 11.73298], [3.293669, 0.63304, 13.468282], [3.842246, 2.218434, 13.948686], [1.647093, 0.317651, 7.000037], [4.941526, 5.389334, 7.489061], [4.940518, 5.389306, 9.224823], [6.588164, 5.7057, 10.478688], [4.942222, 5.38872, 11.734065], [4.94165, 5.388468, 13.470152], [1.646471, 0.317784, 13.958732], [3.29447, 5.071205, 7.0], [2.744576, 3.486323, 7.489349], [2.744681, 3.486477, 9.224687], [4.392263, 3.804072, 10.478964], [2.74495, 3.487468, 11.732061], [2.74494, 3.487278, 13.467015], [3.295322, 5.07106, 13.957501], [8.78385, 3.16949, 7.000993], [8.234479, 1.584853, 7.489102], [8.235067, 1.58406, 9.224965], [2.1957, 1.901621, 10.478992], [8.234788, 1.585506, 11.734151], [8.235456, 1.585523, 13.470304], [8.78585, 3.17151, 13.955973], [6.587467, 1.267769, 7.000046], [9.88278, 6.338944, 7.489055], [9.883285, 6.339872, 9.224903], [-0.00013, -2.4e-05, 10.480627], [9.882248, 6.33918, 11.734638], [9.882497, 6.339801, 13.471161], [6.588144, 1.26799, 13.960781], [2.231072, 3.498724, 20.306231], [2.23234, 3.498252, 18.814163], [4.155119, 2.389494, 18.086867], [4.153814, 2.389361, 16.595937], [6.075497, 3.498661, 20.307065], [6.075742, 3.498457, 18.815316], [7.996635, 2.388184, 18.084908], [7.995583, 2.38871, 16.593516], [0.309792, 0.169609, 20.306444], [0.310822, 0.169767, 18.814347], [6.076027, 5.71687, 18.084386], [6.075504, 5.716985, 16.592743], [4.152838, 0.16965, 20.306735], [4.153812, 0.170405, 18.81487], [9.918191, 5.717931, 18.084824], [9.917328, 5.71729, 16.593338]]}}, "notes_on_the_results": {"warnings": ["One barrier is too near zero for this method to settle the type of alignment."]}, "run_times": ["r²SCAN+rVV10 relaxation of a free sheet in VASP, on 11×11 k-points (7 atoms): 219 s on 16 vCPUs (AMD EPYC).", "r²SCAN and HSE06 bands of a free sheet in VASP, on 18×18 k-points (7 atoms): 476 s on 16 vCPUs (Intel Xeon).", "r²SCAN bands of a free sheet with spin–orbit coupling in VASP, on 36×36 k-points (7 atoms): 925 s on 16 vCPUs (AMD EPYC).", "r²SCAN+rVV10 relaxation of a free sheet in VASP, on 8×8 k-points (4 atoms): 206 s on 16 vCPUs (AMD EPYC).", "r²SCAN and HSE06 bands of a free sheet in VASP, on 12×12 k-points (4 atoms): 108 s on 16 vCPUs (Intel Xeon).", "r²SCAN bands of a free sheet with spin–orbit coupling in VASP, on 24×24 k-points (4 atoms): 93 s on 16 vCPUs (AMD EPYC).", "r²SCAN+rVV10 search for the stack's spacing in VASP, on 3×3 k-points (65 atoms): 899 s on 16 vCPUs (AMD EPYC).", "r²SCAN+rVV10 relaxation of the stack in VASP, on 3×3 k-points (65 atoms): 1,142 s on 16 vCPUs (AMD EPYC).", "r²SCAN+rVV10 energy and dipole of the stack in VASP, on 3×3 k-points (65 atoms): 404 s on 16 vCPUs (AMD EPYC).", "r²SCAN+rVV10 energy and dipole of the stack's lower sheet in VASP, on 3×3 k-points (49 atoms): 364 s on 16 vCPUs (AMD EPYC).", "r²SCAN+rVV10 energy and dipole of the stack's upper sheet in VASP, on 3×3 k-points (16 atoms): 186 s on 16 vCPUs (AMD EPYC)."]}